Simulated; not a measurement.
{"formula": "K3NpO4(OH)2", "space_group": "Pccn", "property": "band gap", "method": {"name": "HSE06, without phonons or spin–orbit coupling, but for the values that name the coupling", "program": "dft", "known_error": "In our three tests on gaps that end in an empty f level, HSE06 without spin–orbit coupling lay 0 to 1.1 eV above the measured optical gap."}, "notes": ["The change that spin–orbit coupling makes to the gap is from HSE06 made self-consistent with it.", "HSE06's band edges weren't searched for again with the coupling, so its gap with that may really be narrower."], "caution": "The crystal's structure or ground state is in some doubt; see the notes after the results.", "structure": {"cell": {"a": 9.95, "b": 10.878, "c": 6.636}, "sites": [["K", "4c", 0.25, 0.25, 0.0901], ["K", "8e", 0.0866, 0.6563, 0.0082], ["Np", "4a", 0, 0, 0], ["O", "8e", 0.0609, 0.1392, 0.853], ["O", "8e", 0.1225, 0.0615, 0.281], ["O", "8e", 0.1455, 0.5972, 0.4011], ["H", "8e", 0.2084, 0.0206, 0.2979]], "relaxed_in": "r²SCAN", "starting_structure": "a calculated one from the Materials Project"}, "values": {"band_gap_eV": 3.52, "gap_type": "direct", "valence_top_at": "Γ", "conduction_bottom_at": "Γ", "least_direct_gap_eV": 3.52, "band_gap_with_spin_orbit_eV": 3.17, "least_direct_gap_with_spin_orbit_eV": 3.17}, "ground_state": {"method": "r²SCAN", "program": "dft", "energy_above_hull_meV_per_atom": 0, "band_gap_eV": 1.64, "band_gap_with_spin_orbit_eV": 1.37, "magnetic_order": "none"}, "notes_on_the_results": {"notes": ["The remaining notes are on the crystal's structure and ground state.", "The ground state's band edges weren't searched for again with spin–orbit coupling, so its gap with that may be too wide."]}, "run_times": {"this_property": ["HSE06 single point, 2 runs (48 atoms): 88 s (8 k-points) and 4.3 min (16 k-points) on 32 vCPUs (AMD EPYC).", "HSE06+SOC single point (48 atoms, 8 k-points): 23 min on 32 vCPUs (AMD EPYC).", "Together these used 16 vCPU-hours."]}}